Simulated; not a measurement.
{"property": "adsorption energy", "adsorbate": "In(EtCp)", "adsorbate_name": "(ethylcyclopentadienyl)indium", "adsorbate_formula": "C7H9In", "surface": "bare Cu(111)", "series": ["Adsorption of compounds of In on bare Cu(111), changing the ligands", "Adsorption of In(EtCp) on the metals, nitrides and oxides that meet in selective deposition, changing the surface"], "definition": "The energy of the slab with one adsorbate, less those of the relaxed clean slab and the free adsorbate, so that a negative one means binding. It has no zero-point, thermal or spin–orbit term.", "method": "Plane-wave PAW DFT, with a dipole correction and Gaussian smearing of 0.2 eV, extrapolated to none. r²SCAN+rVV10 relaxed the slabs at a cutoff of 570 eV with a shifted 2×2 mesh, and their energies are single points with a shifted 4×4 mesh. rev-vdW-DF2 and vdW-DF2 each relaxed the lowest structure and its references again, with no search of its own (so a looser form may be lower in it) and with the slab scaled to its own lattice, at 510 eV (570 for vdW-DF2). The free adsorbate is in a box, at Γ with 0.01 eV of smearing, relaxed from a conformer that the learned potential OrbMol chose. The DFT code's cutoffs are the middle of a smooth edge, and its single points have its search for lower electronic states. The slab's runs have no spin.", "slab": "The slab was cut from the bulk crystal, with 4 atomic layers. The lowest 2 are held at the bulk's places. Its cell has 64 Cu, and one adsorbate on one side, which is 1.14 per nm².", "search": "The learned potential PET-MAD with D3 and another learned potential proposed poses from 240 starts and 48 further moves. DFT took a few steps in 14 trials, and went on to relax 4. The search was for the whole molecule, and didn't look for its reactions, whose products may lie much lower. A further search with PET-MAD, from 80 more starts, let the molecule's ligands slip on its metal, and DFT's trials include its best whole poses. Starts were put in contact, so a barrier may lie between the gas and a structure here.", "known_errors": "Against 16 measured energies of NH₃ and small organic molecules on Cu, Ag, Au and Pt, r²SCAN+rVV10 failed our check. It missed them by 0.22 eV on average (31% of their mean), always binding too strongly, and changes between like cases by 0.22 eV (42%). The other methods' errors in the energies were 11% in rev-vdW-DF2, 34% in vdW-DF2 and 55% in RPBE (4 cases). None of those adsorbates had In. Against the RPA on its own structures, on Cu, Ru, Mo and TiN, r²SCAN+rVV10 bound molecules more strongly by 0.42 eV on average (44%, in 38 cases), and atoms and radicals by 0.45 eV (12%, in 17). rev-vdW-DF2 did so by 21% and 13%. In 70 random cases, two searches that were at least as thorough as this one differed by over 0.05 eV in five (by up to 1.2 eV, or about 50%), and in a sixth only one of them found a minimum with the molecule whole. So a lower structure is missed in a few per cent or more. In 25 cases, 1.3 to 2 times the area moved the energy by 0.02 eV on average (1%), and 0.19 at most. On ten metallic faces two more held layers moved CO's and O's energies by 0.06 eV on average (2%), and by 0.13 at most.", "adsorption_energy_eV": {"r²SCAN+rVV10": -1.82, "rev-vdW-DF2": -1.33, "vdW-DF2": -0.68}, "agreement": "The 3 functionals agree on the sign. They span 1.14 eV, or 63% of r²SCAN+rVV10's value.", "log10_of_the_desorption_rate_per_s": {"about": "Only an estimate, which takes the binding energy for the barrier. Its prefactor of 1e16 per second is assumed, and could be off by two or three powers of ten. Each 0.1 eV of error in the energy is about another, and r²SCAN+rVV10 mostly binds too strongly, so the true rate is probably higher, and may lie outside the range. A reaction may come first.", "150 °C": {"r²SCAN+rVV10": -6, "range_over_the_functionals": [-6, 8]}, "300 °C": {"r²SCAN+rVV10": 0, "range_over_the_functionals": [0, 10]}}, "in_r²SCAN+rVV10": {"geometry": {"about": "A bond here is a distance within 0.4 Å of the sum of two covalent radii, or 0.3 Å with H.", "binding": "Its In is bonded to 3 Cu of the surface, in a hollow with no atom of the next layer beneath it.", "bonds_to_the_surface": {"adsorbate In (which had bonds to 5 C) to surface Cu": {"ang": [2.61, 2.62, 2.62], "bond_index_ICOBI": [0.27, 0.26, 0.25]}}, "height_of_its_lowest_In_over_the_outermost_Cu_ang": 2.14, "its_most_changed_bonds_free_and_adsorbed_ang": {"In–C": [[2.597, 2.392], [2.603, 2.478], [2.603, 2.682], [2.597, 2.532]], "C–C": [[1.418, 1.437], [1.414, 1.426], [1.531, 1.52], [1.418, 1.412]], "C–H": [[1.094, 1.104], [1.091, 1.096], [1.094, 1.096], [1.091, 1.093]]}, "largest_move_in_the_slab_but_for_H_ang": {"Cu": 0.03}, "shortest_distance_to_its_periodic_images_ang": 3.81}, "parts_of_the_energy_eV": {"straining_the_slab": 0.01, "straining_the_adsorbate": 0.13, "between_its_periodic_images_without_the_slab": -0.02, "joining_the_two_in_those_shapes": -1.94}, "rVV10's_term_within_the_whole_eV": -0.61, "bader_charges_e": {"net_on_the_adsorbate's_atoms": 0.31, "at_its_closest_bonds_before_and_after": {"adsorbate In (which had bonds to 5 C)": [0.52, 0.75], "surface Cu": [-0.03, -0.09]}}, "dipole_of_the_free_adsorbate_debye": 0.57, "work_function_clean_and_covered_eV": [4.93, 4.01], "d_band_centre_of_the_clean_site_from_the_fermi_level_eV": {"Cu": -2.61}, "other_relaxed_structures": [{"binding": "Its In is bonded to 3 Cu of the surface, in a hollow with an atom of the next layer beneath it.", "closest_bonds": ["adsorbate In (which had bonds to 5 C) to surface Cu, 2.60 Å", "adsorbate In (which had bonds to 5 C) to surface Cu, 2.62 Å"], "energy_from_the_same_zero_eV": -1.82}], "structure": {"about": "In Å, from the slab's nearest atom, with z along the outward normal.", "cell_ang": [[10.07, 0.0, 0.0], [-5.035, 8.721, 0.0], [0.0, 0.0, 27.0]], "adsorbate": ["In 1.24 3.60 2.14", "C -0.72 2.66 3.71", "C 0.34 1.71 3.80", "C 0.24 0.27 3.44", "C 1.57 -0.48 3.47", "C 1.48 2.40 4.30", "C 1.12 3.77 4.53", "C -0.26 3.91 4.16", "H -1.71 2.45 3.34", "H -0.20 0.18 2.43", "H -0.48 -0.22 4.10", "H 2.00 -0.49 4.47", "H 2.29 -0.02 2.79", "H 1.43 -1.52 3.14", "H 2.44 1.96 4.51", "H 1.74 4.53 4.98", "H -0.83 4.83 4.22"], "nearest_atoms_of_the_slab": ["Cu 0.00 0.00 0.00", "Cu 1.27 2.16 -0.03", "Cu -0.01 4.39 -0.02", "Cu 2.54 4.38 0.01", "Cu 2.53 0.00 0.00", "Cu 1.26 -2.17 0.00", "Cu -1.25 2.19 0.01", "Cu -2.51 0.01 0.01", "Cu -1.25 -2.17 0.01", "Cu 3.79 2.19 0.01", "Cu 1.27 6.56 0.01", "Cu 3.78 -2.17 0.00"]}}, "as_the_other_functionals_relaxed_it": {"rev-vdW-DF2": {"lattice_longer_by_percent": 1.3, "bond_from_its_In_to_Cu_ang": 2.65}, "vdW-DF2": {"lattice_longer_by_percent": 5.4, "bond_from_its_In_to_Cu_ang": 2.86}}, "orbital_levels_from_the_vacuum_eV": {"about": "An empty level within 1.2 eV of the vacuum is left out.", "r²SCAN+rVV10": {"free_adsorbate": {"highest_filled": -5.53}}}, "runs_below": "They are those on the slab with its adsorbate, and any that ran out of memory. The references' had like inputs, and are left out with their warnings. The first steps were stopped after six on purpose, which the DFT code can call a failure.", "run_times": ["relaxations with a learned potential, and not DFT (81 atoms): 38 s on one shared H100.", "search for poses with the learned potential PET-MAD-S 1.6.0 and D3, 2 runs (81 atoms): 862 to 953 s each on 16 vCPUs (AMD EPYC).", "r²SCAN+rVV10 first steps from several poses in the DFT code, 4 runs (81 atoms): 641 to 1,079 s each on 8 vCPUs (AMD EPYC).", "r²SCAN+rVV10 relaxation, 6 runs (81 atoms): 373 to 1,081 s each on 8 vCPUs (AMD EPYC, Intel Xeon).", "r²SCAN+rVV10 single point, 4 runs (81 atoms): 271 to 582 s each on 16 vCPUs (AMD EPYC, Intel Xeon).", "rev-vdW-DF2 relaxation (81 atoms): 744 s on 8 vCPUs (AMD EPYC).", "rev-vdW-DF2 single point (81 atoms): 94 s on 16 vCPUs (AMD EPYC).", "vdW-DF2 relaxation (81 atoms): 1,125 s on 8 vCPUs (AMD EPYC).", "vdW-DF2 single point (81 atoms): 138 s on 16 vCPUs (AMD EPYC)."]}